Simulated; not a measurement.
{"formula": "La2Rh4Ga3Sn", "space_group": "P-4m2", "property": "plasma frequency and Fermi velocity", "method": {"name": "r²SCAN", "program": "The DFT code and BoltzTraP2 26.3.1", "known_error": "In our tests on 28 metals, its plasma frequencies missed the measured ones by 13% in the median and were mostly too high, most of all in the magnets Fe and FeSn, at 1.7 and 2.6 times the measured."}, "notes": ["BoltzTraP2 interpolated the bands from 270 irreducible k-points. The sums over the Fermi surface are at 300 K, without spin–orbit coupling. The plasma frequency is Drude's, unscreened. All electrons are taken to have one mean free path λ, which isn't calculated. Correlations that make electrons heavier are left out."], "structure": {"cell": {"a": 4.391, "c": 10.142}, "sites": [["La", "2g", 0, 0.5, 0.2346], ["Rh", "1a", 0, 0, 0], ["Rh", "1b", 0.5, 0.5, 0], ["Rh", "2g", 0, 0.5, 0.6375], ["Ga", "1c", 0.5, 0.5, 0.5], ["Ga", "2g", 0, 0.5, 0.882], ["Sn", "1d", 0, 0, 0.5]], "relaxed_in": "r²SCAN", "starting_structure": "a calculated one from the Alexandria database"}, "values": {"plasma_frequency_eV": 3.69, "rms_fermi_velocity_1e5_m_per_s": 4.43, "resistivity_times_mean_free_path_1e-16_ohm_m2": 17.5, "lowest_plasma_frequency_eV": 2.54, "highest_plasma_frequency_eV": 4.15, "resistivity_times_mean_free_path_along_best_axis_1e-16_ohm_m2": 13.8, "resistivity_times_mean_free_path_along_worst_axis_1e-16_ohm_m2": 37.3}, "ground_state": {"method": "r²SCAN", "program": "dft", "energy_above_hull_meV_per_atom": 22, "magnetic_order": "none"}, "notes_on_the_results": {"notes": ["The plasma frequency is 4.15 eV in the ab plane and 2.54 along c, with a root mean square of 3.69. On their own k-mesh, these sums have 0.52 states per eV and atom at the Fermi level.", "The resistivity times λ is 13.8 × 10⁻¹⁶ Ω m² in the ab plane and 37.3 along c, with a harmonic mean of 17.5."]}, "run_times": {"this_property": ["r²SCAN single point with band energies (10 atoms, 256 k-points, bands at 50 k-points): 28 s on 4 vCPUs (AMD EPYC).", "r²SCAN single point with band energies, 4 runs (10 atoms, 256 k-points): from 15 s (bands at 115 k-points) to 33 s (bands at 320 k-points) on 16 vCPUs (AMD EPYC), summing to 94 s.", "BoltzTraP2, band interpolation and Boltzmann transport, 3 runs (10 atoms, 10 bands): from 4 s (50 irreducible k-points) to 4 s (270 irreducible k-points) on 4 vCPUs (AMD EPYC), summing to 12 s.", "Together these used 28 vCPU-minutes."]}}